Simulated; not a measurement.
{"property": "how strain changes a hop's barrier", "host": "bixbyite Sc2O3", "formula": "Sc2O3", "defect": "La on a site of Sc paired with a vacancy of Sc", "symbol": "La_Sc–v_Sc", "method": "Plane-wave PAW DFT, in a supercell of 160 sites with one k-point away from Γ, Gaussian smearing of 0.01 eV and no symmetry, at 0 K and without vibrations, dispersion or spin–orbit coupling. The starts are the lowest form and the highest saddle of the lowest path for long-range travel that a search with elastic bands had found in r²SCAN, without strain and with an older build. That path keeps the vacancy within 4.8 Å of the guest. r²SCAN relaxed the atoms to 0.005 eV/Å without strain, and to 0.01 at each strain of the series. The saddle, to twice those forces, came from a minimum-mode search that tested its curvature and order once but not its ends, and was mostly followed by relaxations across that mode and our own Newton steps along it. HSE06 and PBEsol each moved the atoms again, without strain. Each method has its own lattice and elastic constants, and its cutoff's middle is 570 eV in r²SCAN, 510 eV in HSE06 and 510 eV in PBEsol. Each relaxed cell was searched for lower electronic states. A strained one starts from the unstrained structure and magnetic order, so another form may come lower under strain. Dipoles come from the stress less the perfect supercell's, averaged over the defect's own symmetry. Charged formation energies have Kumagai and Oba's correction, with r²SCAN's static permittivity and its slope in the strain. Their dipoles take the band edge's own slope, in place of the program's estimated offset. A barrier is a plain difference of energies.", "known_error": "This kind missed its check against measurements. The main methods missed five measured migration volumes, all small, by 93% of their mean size on average. Only one was in a host with a gap, germanium, where r²SCAN has the right sign but over twice the size. No saddle's anisotropy was checked. A migration volume can depend on the supercell's size, mostly in oxides and Ge. In r²SCAN a larger supercell changed 13 of 77 migration volumes by over 10% and 0.5 Å³, with a median of 19% among those. Ten of them were among the 32 in oxides, and two among the five in Ge.", "definitions": "Strain and stress are positive in tension. The conventional cell's a lies along x and its b in the plane of x and y, and tensors are listed as xx, yy, zz, yz, xz and xy. The elastic dipole is minus the formation energy's slope in the strain, with the atoms' chemical potentials fixed. The relaxation volume is that energy's slope in the pressure, where 1 Å³ is 6.24 meV/GPa. It's the crystal's change of volume at a fixed number of sites. An atom's listed neighbours are only its nearest, and may leave out bonds that are over about a tenth longer. So these volumes and the series leave out the new site that a vacancy's atom may take elsewhere, which its formation volume and enthalpy would include. A charged defect's values depend on where its electrons go, and have the Fermi level tied to the valence band's top unless they name the conduction band. Where a strain splits either edge, dipoles and slopes take its mean. The barrier is the saddle's energy over the lowest form's, which needn't lie beside it, and leaves out the defect's formation. The migration dipole is the saddle's less the mean over the lowest form's orientations, and a positive migration volume means that pressure raises the barrier. Under biaxial strain the crystal is a film on the named plane with a free face, and under uniaxial stress a bar along the named direction with free sides, both by linear elasticity. Slopes are for the printed orientation under each equivalent plane or direction. The series takes at each sign the one that lowers the energy most, as if the defect could turn, and does so for the form and the saddle separately, so it gives the easiest copy of this hop, which needn't be enough for long-range travel. The barrier's slopes hold only while a strain splits the lowest form's orientations by less than kT.", "notes": ["Another saddle on the path lay within 0.15 eV of this one, and could become the highest under strain.", "This charge needn't be the stable one at a given Fermi level.", "At a biaxial strain of +2% in r²SCAN, the saddle may have changed its form, as an atom moved 0.35 Å."], "host_crystal": {"space_group": "Ia-3", "a_b_c_Å": {"r²SCAN": [9.834, 9.834, 9.834], "HSE06": [9.825, 9.825, 9.825], "PBEsol": [9.788, 9.788, 9.788]}, "volume_per_atom_Å3": {"r²SCAN": 11.89, "HSE06": 11.85, "PBEsol": 11.72}, "bulk_modulus_GPa": {"r²SCAN": 182, "HSE06": 182, "PBEsol": 179}, "elastic_constants_in_r²SCAN_GPa": {"C11": 288, "C12": 129, "C44": 93}, "band_gap_eV": {"r²SCAN": 4.44, "HSE06": 5.71, "PBEsol": 3.86}, "gap_under_pressure_meV_per_GPa": {"r²SCAN": 8.3, "HSE06": 8.1, "PBEsol": 6.1}}, "lowest_form": {"charge": -3, "net_spin_μB": 0, "structure_in_r²SCAN": {"point_group_within_0.1_Å": "1", "in_words": "One La has 6 O at 2.21 to 2.44 Å, and lies 0.23 Å from a site of Sc, which in the perfect crystal has 6 neighbours at a mean 2.12 Å. A site of Sc, which in the perfect crystal has 6 neighbours at a mean 2.12 Å, is empty, with 5 O at 2.23 to 2.44 Å and 1 O at 2.65 Å from its middle. The host's other largest moves are O by 0.62 Å, O by 0.34 Å, O by 0.31 Å and O by 0.31 Å.", "nearest_atoms_Å": ["La 1.12 0.01 -1.00", "O -0.22 -1.59 -0.29", "O 0.12 1.04 -2.79", "O 0.21 1.96 -0.16", "O -2.51 -1.57 2.12", "O -2.22 1.40 2.56", "O 2.47 -1.02 -2.68", "O -2.67 1.15 -0.44", "O 2.61 -1.52 0.15", "O 3.01 1.36 -0.25", "O 0.49 -1.17 2.43"]}, "Bader_charges_and_volumes_in_r²SCAN": "La +2.08 e and 18.2 Å³; the perfect host's O -1.40 e and 14.1 Å³; the perfect host's Sc +2.10 e and 8.6 Å³", "elastic_dipole_eV": {"r²SCAN": [23.1, 31.4, 26.7, 0.8, 5.4, 0.1], "HSE06": [24.1, 32.2, 27.5, 0.9, 5.4, 0.0], "PBEsol": [22.2, 29.9, 25.5, 0.8, 5.0, 0.0]}, "relaxation_volume_Å3": {"r²SCAN": 23.8, "HSE06": 24.5, "PBEsol": 23.1}, "relaxation_volume_with_the_Fermi_level_at_the_conduction_band_Å3": {"r²SCAN": 19.8, "HSE06": 20.6, "PBEsol": 20.2}}, "saddle": {"charge": -3, "net_spin_μB": 0, "structure_in_r²SCAN": {"point_group_within_0.1_Å": "1", "in_words": "One La has 6 O at 2.29 to 2.53 Å and 3 Sc at 3.28 to 3.32 Å, and lies 0.75 Å from a site of Sc, which in the perfect crystal has 6 neighbours at a mean 2.12 Å. One Sc lies between the sites, with 3 O at 1.86 to 2.07 Å. A site of Sc, which in the perfect crystal has 6 neighbours at a mean 2.12 Å, is empty, with 6 O at 2.19 to 2.39 Å from its middle. A site of Sc, which in the perfect crystal has 6 neighbours at a mean 2.12 Å, is empty, with 6 O at 2.11 to 2.32 Å from its middle. The host's other largest moves are O by 0.46 Å, O by 0.41 Å and O by 0.41 Å.", "nearest_atoms_Å": ["La 1.11 -1.49 -2.13", "Sc -0.07 0.77 0.24", "O -0.06 0.27 2.03", "O 1.68 0.12 -0.38", "O -0.64 2.44 -0.85", "O -0.80 2.85 1.91", "O -2.71 0.05 -0.51", "O 2.18 2.98 -0.47", "O -0.50 -2.53 -3.39", "O 2.21 -2.68 -0.49", "O 2.35 0.16 -3.18", "O -0.50 -2.09 -0.58", "O 2.11 2.58 2.43", "O -2.99 0.49 2.35", "O -3.45 -2.48 1.98", "O -0.47 -2.59 2.42", "O -0.53 0.34 -2.71", "Sc -1.44 -3.51 -1.70", "Sc 3.63 -3.58 -1.64", "Sc 0.65 -3.99 -4.27"]}, "Bader_charges_and_volumes_in_r²SCAN": "La +2.03 e and 17.1 Å³; Sc +2.06 e and 10.4 Å³", "elastic_dipole_eV": {"r²SCAN": [20.6, 21.7, 25.5, -4.7, 2.8, -2.3], "HSE06": [21.6, 22.7, 26.7, -4.4, 2.7, -2.5], "PBEsol": [19.9, 20.9, 24.2, -4.5, 2.6, -2.2]}, "relaxation_volume_Å3": {"r²SCAN": 19.9, "HSE06": 20.8, "PBEsol": 19.4}, "relaxation_volume_with_the_Fermi_level_at_the_conduction_band_Å3": {"r²SCAN": 15.9, "HSE06": 16.9, "PBEsol": 16.4}}, "hop": {"largest_moves_between_its_ends": "Sc by (1.2, 1.7, 0.8) Å and La by (-0.9, 0.7, 0.9) Å", "barrier_eV": {"r²SCAN": 2.74, "HSE06": 2.9, "PBEsol": 2.61}, "migration_dipole_eV": {"r²SCAN": [-6.4, -5.3, -1.5, -4.7, 2.8, -2.3], "HSE06": [-6.3, -5.2, -1.1, -4.4, 2.7, -2.5], "PBEsol": [-6.0, -5.0, -1.6, -4.5, 2.6, -2.2]}, "migration_volume_Å3": {"r²SCAN": -3.9, "HSE06": -3.7, "PBEsol": -3.7}, "slopes_of_the_barrier": {"meV_per_%_of_biaxial_strain": {"(0 0 1)": {"r²SCAN": 104, "HSE06": 105, "PBEsol": 94}, "(0 1 0)": {"r²SCAN": 32, "HSE06": 29, "PBEsol": 30}, "(1 0 0)": {"r²SCAN": 9, "HSE06": 8, "PBEsol": 11}}, "meV_per_%_of_strain_under_uniaxial_stress": {"[1 1 0]": {"r²SCAN": 68, "HSE06": 71, "PBEsol": 64}, "[1 -1 0]": {"r²SCAN": 11, "HSE06": 9, "PBEsol": 8}, "[1 0 -1]": {"r²SCAN": 46, "HSE06": 44, "PBEsol": 44}, "[1 0 1]": {"r²SCAN": -22, "HSE06": -22, "PBEsol": -21}, "[0 1 -1]": {"r²SCAN": -55, "HSE06": -52, "PBEsol": -52}, "[0 1 1]": {"r²SCAN": 62, "HSE06": 58, "PBEsol": 60}}}, "classical_rates_with_an_assumed_prefactor_of_1e13_per_s": {"at_400_°C": {"log10_of_hops_per_s": {"r²SCAN": -7.5, "HSE06": -8.7, "PBEsol": -6.6}, "factor_at_1_GPa_of_pressure": {"r²SCAN": 1.5, "HSE06": 1.5, "PBEsol": 1.5}, "range_of_the_methods_in_decades": 2.1}}}, "agreement_of_the_methods": "Each of the defect's volumes and slopes has 3 methods. Of the 14 that aren't close to zero, they agree on every sign, and their range is a median 7% of the largest size.", "series_in_r²SCAN": {"hydrostatic_pressure": {"volume_change_%": [-1.5, 0.0, 1.5], "pressure_GPa": [2.83, 0.0, -2.64], "lowest_form": {"mean_distance_from_La_to_its_6_nearest_O_Å": [2.334, 2.343, 2.351], "mean_distance_from_an_empty_site_of_Sc_to_its_neighbours_Å": [2.385, 2.413, 2.441]}, "saddle": {"mean_distance_from_La_to_its_6_nearest_O_Å": [2.362, 2.369, 2.376], "mean_distance_from_an_empty_site_of_Sc_to_its_neighbours_less_any_that_has_left_its_site_Å": [2.256, 2.275, 2.295]}, "barrier_eV": [2.671, 2.74, 2.803]}, "biaxial_strain_on_(0 0 1)_unless_another_is_named": {"strain_%": [-2.0, -1.0, 0.0, 1.0, 2.0], "stress_GPa": [-6.42, -3.11, 0.0, 2.92, 5.64], "volume_change_per_unit_strain": 1.1, "lowest_form": {"plane": ["(0 1 0)", "(0 1 0)", null, "(1 0 0)", "(1 0 0)"], "mean_distance_from_La_to_its_6_nearest_O_Å": [2.341, 2.341, 2.343, 2.353, 2.363], "mean_distance_from_an_empty_site_of_Sc_to_its_neighbours_Å": [2.377, 2.395, 2.413, 2.435, 2.457]}, "saddle": {"plane": ["(0 0 1)", "(0 0 1)", null, "(1 0 0)", "(1 0 0)"], "mean_distance_from_La_to_its_6_nearest_O_Å": [2.356, 2.363, 2.369, 2.37, 2.372], "mean_distance_from_an_empty_site_of_Sc_to_its_neighbours_less_any_that_has_left_its_site_Å": [2.243, 2.259, 2.275, 2.287, 2.299]}, "barrier_eV": [2.677, 2.712, 2.74, 2.801, 2.802]}, "uniaxial_stress_along_[1 1 0]_unless_another_is_named": {"strain_%": [-1.0, 0.0, 1.0], "stress_GPa": [-2.34, 0.0, 2.25], "volume_change_per_unit_strain": 0.42, "lowest_form": {"direction": ["[1 0 -1]", null, "[0 1 1]"], "mean_distance_from_La_to_its_6_nearest_O_Å": [2.343, 2.343, 2.345], "mean_distance_from_an_empty_site_of_Sc_to_its_neighbours_Å": [2.41, 2.413, 2.423]}, "saddle": {"direction": ["[1 1 0]", null, "[0 1 -1]"], "mean_distance_from_La_to_its_6_nearest_O_Å": [2.367, 2.369, 2.37], "mean_distance_from_an_empty_site_of_Sc_to_its_neighbours_less_any_that_has_left_its_site_Å": [2.269, 2.275, 2.277]}, "barrier_eV": [2.771, 2.74, 2.716]}}, "run_times": ["r²SCAN relaxation and search for lower states of the perfect supercell, in the DFT code (160 atoms): 311 s on 8 vCPUs (AMD EPYC).", "r²SCAN relaxation and search for lower states, in the DFT code (159 atoms): 352 s on 8 vCPUs (AMD EPYC 9755).", "r²SCAN relaxations and searches for lower states under strain of the perfect supercell, in the DFT code, 8 runs (160 atoms): 413 to 1,122 s each on 8 vCPUs (AMD EPYC).", "r²SCAN relaxations and searches for lower states under strain, in the DFT code (159 atoms): 3,383 s on 8 vCPUs (AMD EPYC 9755).", "r²SCAN saddle search and search for lower states, in the DFT code (159 atoms): 1,637 s on 8 vCPUs (AMD EPYC 9755).", "r²SCAN saddle searches and searches for lower states under strain, in the DFT code (159 atoms): 3,547 s on 8 vCPUs (AMD EPYC 9755).", "HSE06 relaxation and search for lower states of the perfect supercell, in the DFT code (160 atoms): 33 s on one H200.", "HSE06 relaxation and search for lower states, in the DFT code (159 atoms): 36 s on one H100.", "HSE06 saddle search and search for lower states, in the DFT code (159 atoms): 41 s on one H100.", "PBEsol relaxation and search for lower states of the perfect supercell, in the DFT code (160 atoms): 114 s on 8 vCPUs (AMD EPYC).", "PBEsol relaxation and search for lower states, in the DFT code (159 atoms): 163 s on 8 vCPUs (AMD EPYC 9755).", "PBEsol saddle search and search for lower states, in the DFT code (159 atoms): 202 s on 8 vCPUs (AMD EPYC 9755)."]}